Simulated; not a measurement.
{"formula": "Ca3Rh2Ge4", "space_group": "C2/m", "property": "Bader charges", "method": {"name": "r²SCAN, with Bader's analysis of the density", "program": "our DFT code", "known_error": "In our tests on over 100 crystals, our DFT code's and VASP's mean charges of an element differed by 0.01 e in the median, and by about 0.3 e at most, in perchlorates, where our DFT code's match a calculation with all the electrons."}, "notes": ["Sites are numbered by element in the order of the structure's list, and are given only where an element's atoms differ by 0.05 e or more.", "A Bader charge is not an oxidation state: in a salt it's usually smaller, and in an alloy it also counts how the atoms share the space.", "Our own script averages the atoms' charges, and gives any maximum of the density on a bond between two like atoms of a non-metal or metalloid to those atoms.", "Electrons between the atoms, as in an electride, count as an atom's unless the density has a maximum there."], "values": {"mean_charges_e": {"Ca": 1.38, "Rh": -0.88, "Ge": -0.59}, "charges_of_unlike_sites_e": {"Ge1": -0.38, "Ge2": -0.81}, "mean_basin_volumes_Å3": {"Ca": 14.0, "Rh": 22.4, "Ge": 24.7}}, "structure": {"cell": {"a": 11.011, "b": 4.285, "c": 8.226, "beta": 106.84}, "sites": [["Ca", "2a", 0, 0, 0], ["Ca", "4i", 0.3864, 0, 0.306], ["Rh", "4i", 0.3082, 0, 0.6351], ["Ge", "4i", 0.1039, 0, 0.4071], ["Ge", "4i", 0.2767, 0, 0.9193]], "relaxed_in": "r²SCAN", "starting_structure": "a calculated one from the Alexandria database"}, "ground_state": {"method": "r²SCAN", "program": "our DFT code", "energy_above_hull_meV_per_atom": 56, "magnetic_order": "none"}, "run_times": {"this_property": ["Our DFT code, r²SCAN single point with Bader charges (9 atoms, 480 k-points): 11 s on 16 vCPUs (AMD EPYC)."]}}